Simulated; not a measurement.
{"formula": "Sc2Ni3Si2", "space_group": "Pbam", "property": "relaxed structure and formation energy", "method": {"name": "r²SCAN", "program": "dft", "known_error": "On alloys and other crystals with few anions or none in our tests, it missed measured formation enthalpies by 0.05 eV per atom and volumes by 1.5% on average. Its competing phases and elements may have used any of our builds. Put on one zero, their energies agreed within 0.13 meV per atom in nine of ten, but about one magnetic run in fifty ended in another state."}, "notes": ["A learned potential took the relaxation's first steps, and DFT finished it. No distortion of lower symmetry was looked for, except any that an order of spins or orbitals brings, so the crystal may be unstable against one.", "The hull is built from a list of measured and predicted phases of these elements, in the same method. Most of those were relaxed by a learned potential and then loosely by DFT, which in a few left the potential's cell as it was.", "In our tests the cohesive energies of 22 transition metals missed by 0.4 eV per atom on average, and a compound carries its elements' errors in proportion.", "The states at the Fermi level are averaged over about 0.1 eV.", "A label such as Ni1 counts that element's sites, in the structure's order.", "The formation energy is relative to hcp Sc (ferromagnetic in r²SCAN, unlike the real metal; the moments lower that metal by about 40 meV per Sc atom), ferromagnetic fcc Ni and diamond Si.", "Our list of phases has no other structure of this formula, so none was compared."], "values": {"formation_energy_eV_per_atom": -0.793, "energy_above_hull_meV_per_atom": 48, "cohesive_energy_eV_per_atom": 5.27, "band_gap_eV": 0.0, "states_at_fermi_level_per_eV_per_atom": 0.3, "unenhanced_sommerfeld_coefficient_mJ_per_K2_per_mol_of_atoms": 0.72, "density_g_per_cm3": 5.49, "volume_Å3_per_atom": 13.93, "magnetic_order": "none", "dimensions_of_bonding": 3, "is_polar": false, "nearest_neighbours_Å": {"Ni–Si": 2.31, "Sc–Si": 2.72}, "neighbours": {"Sc": "4 Si (2 at 2.72 and 2 at 2.75 Å), 8 Ni at 2.75 to 3.07 Å and 3 Sc (1 at 3.07 and 2 at 3.32 Å)", "Ni1": "4 Si at 2.31 Å, 4 Ni at 2.76 Å and 4 Sc (2 at 2.78 and 2 at 2.83 Å)", "Ni2": "3 Si (2 at 2.35 and 1 at 2.39 Å), 6 Sc (2 at 2.75, 2 at 2.91 and 2 at 3.07 Å) and 3 Ni at 2.76 Å [distorted cuboctahedron]", "Si": "5 Ni (2 at 2.31, 2 at 2.35 and 1 at 2.39 Å), 1 Si at 2.54 Å and 4 Sc (2 at 2.72 and 2 at 2.75 Å)"}, "lowest_mixture_of_other_formulas": [{"formula": "ScNiSi", "space_group": "Pnma", "share_of_atoms": 0.545, "formation_energy_eV_per_atom": -0.909, "structure_is_from": "the Materials Project"}, {"formula": "Sc6Ni16Si7", "space_group": "Fm-3m", "share_of_atoms": 0.377, "formation_energy_eV_per_atom": -0.767, "structure_is_from": "the Materials Project"}, {"formula": "Sc2Ni3Si", "space_group": "P6_3/mmc", "share_of_atoms": 0.078, "formation_energy_eV_per_atom": -0.735, "structure_is_by_analogy": true}], "energy_above_that_mixture_meV_per_atom": 48}, "structure": {"cell": {"a": 6.069, "b": 8.318, "c": 3.863}, "sites": [["Sc", "4g", 0.1046, 0.3317, 0], ["Ni", "2a", 0, 0, 0], ["Ni", "4h", 0.1956, 0.5843, 0.5], ["Si", "4h", 0.0748, 0.8573, 0.5]], "relaxed_in": "r²SCAN", "before_relaxation": {"source": "a guess, made by putting other elements into another crystal's structure, and relaxing or resizing it with learned potentials", "space_group": "Pbam", "cell": {"a": 6.073, "b": 8.341, "c": 3.862}, "sites": [["Sc", "4g", 0.1025, 0.3319, 0], ["Ni", "2a", 0, 0, 0], ["Ni", "4h", 0.1981, 0.5854, 0.5], ["Si", "4h", 0.0762, 0.8574, 0.5]]}}, "notes_on_the_results": {"notes": ["The relaxed crystal is itself among the listed phases, one built by analogy with a form of Sc₂Pt₃Si₂.", "No lower state came from starting with parallel or opposed spins."]}, "run_times": {"relaxation_and_ground_state": ["The learned potential PET-OMat, first guess at the structure, which DFT may not use (14 atoms): 10 s on 4 vCPUs (Intel Xeon).", "r²SCAN single point, 7 runs (14 atoms): from 9 s (180 k-points, light settings) to 22 s (48 k-points, spin-polarised) on 4 vCPUs (AMD EPYC), summing to 1.8 min.", "r²SCAN single point, 6 runs: from 7 s (14 atoms, 168 k-points, spin-polarised, light settings) to 33 s (28 atoms, 90 k-points, spin-polarised, light settings) on 16 vCPUs, summing to 1.9 min.", "r²SCAN relaxation (14 atoms, 180 k-points, 5 steps): 12 s on 16 vCPUs (Intel Xeon).", "r²SCAN single point with band energies (14 atoms, 240 k-points, bands at 212 k-points): 12 s on 16 vCPUs (AMD EPYC).", "Together these used 45 vCPU-minutes."]}}